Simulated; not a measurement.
{"formula": "Sr2Co2O5", "space_group": "Cc", "property": "relaxed structure and ground state", "method": {"name": "r²SCAN0", "program": "dft", "in_general": "The crystal is relaxed with density functional theory in a plane-wave PAW code, using r²SCAN0, a hybrid of r²SCAN with a quarter of exact exchange, with spin. DFT starts from a learned potential's guess (PET-MAD or PET-OMat) where that lies near the starting structure, and from the starting structure too where the guess goes far. A few collinear magnetic orders are tried wherever a moment survives, and the relaxation keeps the starting symmetry unless such an order lowers it. All this is at 0 K, for perfectly ordered crystals, without zero-point energy, spin–orbit coupling, a Hubbard U or long-range dispersion forces. Here r²SCAN relaxes each crystal first and searches its magnetic orders. r²SCAN0 then relaxes it again on a coarser k-mesh, and its energy is corrected to the usual mesh by the change that r²SCAN shows between the two. In HSE06, where we tested it, that leaves an error of about 2 meV per atom in an insulator, and up to 20 in a metal. Where both functionals give a crystal no moments and a gap of over 0.15 eV, and r²SCAN shows that the coarser mesh displaces its structure, that is corrected in the same way.", "caveats": ["The hcp Co that was compared keeps the crystal's symmetry. In our tests in HSE06, a state of its d orbitals with lower symmetry lay up to 0.11 eV per atom below that, though still above fcc Co."]}, "notes": ["The hcp Co that was compared keeps the crystal's symmetry. In our tests in HSE06, a state of its d orbitals with lower symmetry lay up to 0.11 eV per atom below that, though still above fcc Co."], "values": {"volume_Å3_per_atom": 13.1, "density_g_per_cm3": 5.25, "formation_energy_eV_per_atom": -2.296, "band_gap_eV": 3.98, "least_direct_gap_eV": 3.98, "magnetic_order": "antiferromagnetic", "net_spin_moment_μB_per_formula_unit": 0.0, "largest_atomic_spin_moment_μB": 3.02}, "structure": {"cell": {"a": 16.477, "b": 5.568, "c": 5.441, "beta": 109.14}, "sites": [["Sr", "4a", 0, 0.2377, 0], ["Sr", "4a", 0.2213, 0.2611, 0.2205], ["Co", "4a", 0.1132, 0.2507, 0.6165], ["Co", "4a", 0.3602, 0.1883, 0.828], ["O", "4a", 0.1047, 0.4836, 0.3691], ["O", "4a", 0.1172, 0.0126, 0.8549], ["O", "4a", 0.2505, 0.2907, 0.7636], ["O", "4a", 0.3601, 0.1143, 0.4879], ["O", "4a", 0.4679, 0.2943, 0.9838]], "relaxed_in": "r²SCAN0", "starting_structure": "a measured one from the Crystallography Open Database", "before_relaxation": {"space_group": "Ima2", "cell": {"a": 15.778, "b": 5.574, "c": 5.47}, "sites": [["Sr", "8c", 0.1116, 0.0102, 0], ["Co", "4a", 0, 0, 0.496], ["Co", "4b", 0.25, 0.563, 0.02], ["O", "4b", 0.25, 0.6284, 0.372], ["O", "8c", 0.0055, 0.7456, 0.249], ["O", "8c", 0.1425, 0.0376, 0.504]]}}, "measured": ["Measured at an unlisted temperature, in space group Ima2: a = 15.778 Å, b = 5.574 Å and c = 5.470 Å (Solid State Sciences 10, 1924, 2008; COD 1528661). The relaxed volume is 2.0% smaller. The relaxed crystal is less symmetric than the measured one: its cell's shape differs by strains of up to 0.7%, and its atoms are displaced by up to 0.13 Å."], "notes_on_the_results": {"notes": ["Relaxed Sr₂Co₂O₅: space group Cc, 18 atoms in the primitive cell, 13.10 Å³ per atom, 5.25 g/cm³", "The crystal began in space group Ima2 with 18 atoms in the primitive cell, and lost some of that symmetry.", "Neighbours: Sr1 and Sr2 have 9 O at 2.42 to 3.14 Å [1 more O at 3.62 to 3.64 Å]. Co1 has 6 O at 1.84 to 2.28 Å [CoO₆ octahedron, uneven bonds, angles 86 to 94°]. Co2 has 4 O (1 at 1.80, 1 at 1.82 and 2 at 1.90 Å) [CoO₄, with angles of 101 to 139°]. O1 and O2 have 2 Co at 1.84 to 2.06 Å (172 to 176° apart) and 4 Sr at 2.56 to 2.64 Å. O3 and O5 have 2 Co (1 at 1.80 to 1.82 and 1 at 2.15 to 2.28 Å) (152 to 154° apart) and 4 Sr at 2.52 to 3.14 Å. O4 has 2 Co at 1.90 Å (130° apart) and 2 Sr at 2.42 and 2.43 Å. The shortest Sr–Co distance is 3.18 Å, Co–Co 3.43 Å and Sr–Sr 3.45 Å.", "Formation energy: −2.296 eV per atom, from fcc Sr (space group Fm-3m, ferromagnetic in the lowest state that our search found in r²SCAN0, unlike the real metal), hcp Co (space group P6_3/mmc, antiferromagnetic in the lowest state that our search found in r²SCAN0, unlike the real metal) and O₂ molecules.", "Magnetism: antiferromagnetic, with no net moment. Spins are opposed in all of the Co2–Co2 pairs at 3.43 Å and in all of the Co1–Co2 pairs at 3.86 Å. The spins form (001) layers 1.1 to 1.5 Å apart, two up and two down. The pairs that O bridges at over 140° are Co–O–Co at 3.86 Å (154°) and 3.89 Å (172 to 176°), all opposed; and Co–O–Co at 3.96 Å (152°), all parallel. The moments within atomic spheres, whose radii are about 0.4 of each atom's shortest bond and so grow with it, are Co1 ±3.02, Co2 ±2.90, O2 ±0.13, O1 ±0.12, O3 ±0.15, O5 ±0.28 μB. r²SCAN searched the magnetic orders from 17 collinear starts, and its best with opposed spins was then relaxed in r²SCAN0, as were parallel spins. In r²SCAN0 it lies 312 meV per Co below them. Only one of the two has a gap, so they may differ in the state of their orbitals and not just in the coupling of their spins. Their moments differ in size, with 1.97 μB on an atom of Co for parallel spins and 2.90 for opposed, so they may differ in their spin state too. So that difference isn't given as the energy between orders. In r²SCAN itself, the best order with opposed spins lies 90 meV per Co below parallel spins. The parallel state has little or no gap there.", "r²SCAN had relaxed the crystal to 13.30 Å³ per atom.", "Band gap (r²SCAN0): 3.98 eV, direct, at a point near k = (0, 0.5, 0). The conduction bands are as low at the zone-boundary point k = (1, 0, −0.5), to within 0.01 eV. On this structure r²SCAN's gap is 0.56 eV, and direct, at a point near k = (1.04, 0.32, −0.25). Here k is in the reciprocal axes of the conventional cell."]}, "run_times": {"this_calculation": ["r²SCAN single point, 6 runs (18 atoms): from 20 s (32 k-points, spin-polarised) to 60 s (72 k-points, spin-polarised, light settings) on 4 vCPUs, summing to 4.0 min.", "r²SCAN single point, 25 runs (spin-polarised): from 12 s (18 atoms, 128 k-points, light settings) to 2.0 min (18 atoms, 120 k-points, light settings) on 16 vCPUs, summing to 17 min.", "r²SCAN relaxation, 4 runs (spin-polarised): from 22 s (18 atoms, 147 k-points, 5 steps) to 96 s (18 atoms, 120 k-points, 7 steps) on 16 vCPUs, summing to 3.7 min.", "r²SCAN0 single point, 2 runs (18 atoms, 32 k-points, spin-polarised): 86 s to 1.7 min each on 16 vCPUs.", "PBEsol+U single point, 4 runs (18 atoms, spin-polarised): from 12 s (9 k-points) to 19 s (15 k-points) on 4 vCPUs (Intel Xeon), summing to 59 s.", "PBEsol+U search for the lowest filling of the orbitals, 2 runs (18 atoms, spin-polarised, light settings): 20 s (9 k-points) and 4.9 min (15 k-points) on 4 vCPUs (Intel Xeon).", "r²SCAN0 single point, 3 runs (18 atoms, 32 k-points, spin-polarised): 5.3 to 14 min each on 16 vCPUs (AMD EPYC), summing to 27 min.", "r²SCAN0 relaxation (18 atoms, 32 k-points, spin-polarised, 7 steps): 9.3 min on 16 vCPUs (Intel Xeon).", "r²SCAN0 relaxation (18 atoms, 32 k-points, spin-polarised, 7 steps): 28 min on 16 vCPUs (AMD EPYC).", "r²SCAN single point with band energies, 3 runs (18 atoms, 200 k-points, spin-polarised): from 40 s (bands at 30 k-points) to 2.1 min (bands at 92 k-points) on 16 vCPUs, summing to 4.8 min.", "r²SCAN0 single point with band energies (18 atoms, 32 k-points, bands at 6 k-points, spin-polarised): 3.1 min on 16 vCPUs (Intel Xeon).", "Together these used 26 vCPU-hours."]}}